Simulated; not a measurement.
{"formula": "CaAg2MgF6", "space_group": "P2_1/c", "property": "Bader charges", "method": {"name": "r²SCAN, with Bader's analysis of the density", "program": "our DFT code", "known_error": "In our tests on over 100 crystals, our DFT code's and VASP's mean charges of an element differed by 0.01 e in the median, and by about 0.3 e at most, in perchlorates, where our DFT code's match a calculation with all the electrons."}, "notes": ["A Bader charge is not an oxidation state: in a salt it's usually smaller, and in an alloy it also counts how the atoms share the space.", "Our own script averages the atoms' charges, and gives any maximum of the density on a bond between two like atoms of a non-metal or metalloid to those atoms.", "The remaining notes are on the crystal's structure and ground state.", "r²SCAN puts Cu's and Ag's filled d levels too high, so such a compound's gap is typically 1 to 2 eV too narrow, and can close."], "structure": {"cell": {"a": 5.703, "b": 5.812, "c": 9.879, "beta": 124.78}, "sites": [["Ag", "4e", 0.2645, 0.0446, 0.7503], ["Ca", "2a", 0, 0, 0], ["Mg", "2d", 0.5, 0, 0.5], ["F", "4e", 0.1645, 0.0345, 0.2668], ["F", "4e", 0.2759, 0.6937, 0.0524], ["F", "4e", 0.3682, 0.2223, 0.0569]], "relaxed_in": "r²SCAN", "starting_structure": "a calculated one from the Alexandria database"}, "values": {"mean_charges_e": {"Ag": 0.77, "Ca": 1.67, "Mg": 1.79, "F": -0.84}, "mean_basin_volumes_Å3": {"Ag": 18.9, "Ca": 11.2, "Mg": 4.4, "F": 13.5}}, "ground_state": {"method": "r²SCAN", "program": "our DFT code", "energy_above_hull_meV_per_atom": 37, "magnetic_order": "none"}, "run_times": {"this_property": ["Our DFT code, r²SCAN single point with Bader charges (20 atoms, 150 k-points): 15 s on 16 vCPUs (AMD EPYC)."]}}